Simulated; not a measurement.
{"formula": "FeNi", "space_group": "C2/m", "property": "band gap", "method": {"name": "HSE06, without phonons or spin–orbit coupling", "program": "dft", "known_error": "In our tests HSE06 closed several narrow gaps, of up to 0.3 eV, and an optical one of 0.75 eV. A zero can also be false where the real crystal has a lower symmetry."}, "notes": ["The remaining notes are on the crystal's structure and ground state.", "r²SCAN puts the magnetic metals Cr, Fe and Co too low in energy beside many of their compounds, so one that has been made can seem unstable, most of all where that element is among its competing phases.", "r²SCAN can give a metal moments that are too large, or that the real one lacks, and can choose the wrong order."], "caution": "The crystal's structure or ground state is in some doubt; see the notes after the results.", "values": {"band_gap_eV": 0.0}, "structure": {"cell": {"a": 9.332, "b": 2.499, "c": 4.335, "beta": 117.24}, "sites": [["Fe", "4i", 0.1199, 0, 0.2841], ["Ni", "4i", 0.3715, 0, 0.2109]], "relaxed_in": "r²SCAN", "starting_structure": "a calculated one from the Alexandria database"}, "ground_state": {"method": "r²SCAN", "program": "dft", "energy_above_hull_meV_per_atom": 80, "band_gap_eV": 0.0, "magnetic_order": "ferromagnetic"}, "notes_on_the_results": {"notes": ["Neither spin has a gap at the Fermi level in HSE06.", "The remaining notes are on the crystal's structure and ground state.", "The crystal lies 80 meV per atom above another structure of this formula, a measured one (COD 9010017) in space group P4/mmm."]}, "run_times": {"this_property": ["HSE06 single point with band energies (4 atoms, 384 k-points, bands at 12 k-points, spin-polarised): 40 s on 16 vCPUs (Intel Xeon).", "HSE06 single point (4 atoms, 384 k-points, spin-polarised): 22 s on 16 vCPUs (AMD EPYC).", "Together these used 17 vCPU-minutes."]}}